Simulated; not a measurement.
{"formula": "Sc3GaO6", "space_group": "R-3", "property": "infrared spectrum", "method": {"name": "r²SCAN, from the harmonic vibrations at Γ and the Born charges", "program": "dft", "known_error": "In our tests of r²SCAN on 200 measured infrared and Raman lines of 41 crystals, half of the frequencies were within 1.6% and nine in ten within 7%, soft ones worst, but no intensity was compared with a measurement."}, "notes": ["By symmetry, the optical modes are 9Ag + 9Eg, seen in Raman spectra alone; and 10Au + 10Eu, seen in infrared spectra alone.", "The lines are at their harmonic, transverse frequencies. Stability away from Γ wasn't calculated. Only some are described one by one, mostly the strongest. Intensities are areas, averaged over directions and for a mole of the formula as it's written. A relative one has the largest as 100, and is null where symmetry forbids the line. Brackets give the direction of the field that is absorbed. Only the main shares of the kinetic energy are given. A line with no motion named may still stretch bonds.", "The remaining notes are on the crystal's structure and ground state.", "The gap in r²SCAN is typically 20 to 30% too narrow, by our tests."], "caution": "The crystal's structure or ground state is in some doubt; see the notes after the results.", "structure": {"cell": {"a": 8.772, "c": 10.228}, "sites": [["Sc", "18f", 0.0421, 0.2674, 0.2057], ["Ga", "3a", 0, 0, 0], ["Ga", "3b", 0, 0, 0.5], ["O", "18f", 0.0253, 0.2076, 0.4006], ["O", "18f", 0.0272, 0.1867, 0.8791]], "relaxed_in": "r²SCAN", "starting_structure": "a calculated one from the Alexandria database"}, "values": {"infrared_active_lines": 20, "strongest_line_cm-1": 386, "its_intensity_km_per_mol": 2172, "total_intensity_km_per_mol": 9612, "highest_polar_longitudinal_frequency_cm-1": 726, "lines": [{"frequency_cm-1": 149, "symmetry": "Eu (⊥ c)", "relative_intensity": 0, "raman_active": false, "kinetic_energy": "Sc 44%, Ga 35%, O 21%"}, {"frequency_cm-1": 316, "symmetry": "Eu (⊥ c)", "relative_intensity": 57, "raman_active": false, "kinetic_energy": "O 58%, Sc 37%", "motion": "stretches Sc–O"}, {"frequency_cm-1": 346, "symmetry": "Au (∥ c)", "relative_intensity": 15, "raman_active": false, "kinetic_energy": "O 76%, Sc 21%", "motion": "stretches Sc–O"}, {"frequency_cm-1": 357, "symmetry": "Eu (⊥ c)", "relative_intensity": 58, "raman_active": false, "kinetic_energy": "Sc 44%, O 39%, Ga 17%"}, {"frequency_cm-1": 378, "symmetry": "Au (∥ c)", "relative_intensity": 37, "raman_active": false, "kinetic_energy": "O 76%, Sc 16%", "motion": "stretches Sc–O"}, {"frequency_cm-1": 386, "symmetry": "Eu (⊥ c)", "relative_intensity": 100, "raman_active": false, "kinetic_energy": "O 75%, Sc 23%"}, {"frequency_cm-1": 405, "symmetry": "Au (∥ c)", "relative_intensity": 39, "raman_active": false, "kinetic_energy": "O 56%, Sc 40%", "motion": "stretches Sc–O"}, {"frequency_cm-1": 439, "symmetry": "Eu (⊥ c)", "relative_intensity": 64, "raman_active": false, "kinetic_energy": "O 85%", "motion": "stretches Sc–O"}, {"frequency_cm-1": 461, "symmetry": "Au (∥ c)", "relative_intensity": 28, "raman_active": false, "kinetic_energy": "O 84%", "motion": "stretches Ga–O and Sc–O"}, {"frequency_cm-1": 693, "symmetry": "Ag", "relative_intensity": null, "raman_active": true, "kinetic_energy": "O 97%", "motion": "stretches Ga–O and Sc–O"}], "all_absorbing_lines_cm-1": [149, 155, 196, 230, 240, 280, 316, 346, 357, 361, 378, 386, 405, 413, 439, 461, 510, 552, 642, 646], "their_relative_intensities": [0, 0, 1, 0, 0, 0, 57, 15, 58, 12, 37, 100, 39, 8, 64, 28, 9, 7, 4, 4]}, "ground_state": {"method": "r²SCAN", "program": "dft", "energy_above_hull_meV_per_atom": 11, "magnetic_order": "none"}, "notes_on_the_results": {"notes": ["The Born charges, as means over directions and each element's atoms, are 3.67 for Sc, 3.34 for Ga and −2.39 for O.", "The remaining notes are on the crystal's structure and ground state.", "Learned potentials relaxed some other structures of this formula and put them higher, and DFT didn't calculate them, so one may still be lower."]}, "run_times": {"this_property": ["r²SCAN DFPT Γ-point phonons, permittivity and Born charges with their ground state (20 atoms, 54 k-points): 6.9 min on 16 vCPUs (Intel Xeon)."]}}